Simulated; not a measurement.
{"series": "on α-cristobalite SiO₂(101) with 4.9 single silanols per nm²: first Si₂Cl₆ binds at O–H and loses Cl as HCl; and in this step H₂O replaces the grafted group's Cl with OH, releasing HCl, with or without a helper, whose own adsorption counts in energies from the gas", "what_changes": "the helping molecule", "about": "These values are gathered from the members' own records, and the series may have further members that aren't given here. A pair of members is compared in the methods that have both. The methods disagree on it if two put it in opposite orders, each by more than any stated margin, and it's otherwise too close to tell if one is within that margin. Signs are counted likewise. A percentage is null where the mean size is within the margin. Agreement between methods doesn't show that they're right.", "quantities": [{"quantity": "the barrier from the lowest earlier minimum on the surface to the saddle, in eV", "methods_and_checks": ["Plane-wave PAW DFT on slabs in the DFT code, with no zero-point terms. A learned potential proposed the structures, r²SCAN+rVV10 converged them, and any other method is a single point on those. This sort of step missed our check against measurements. Against 4 measured apparent activation energies, of silanes with silica's OH and of water with Al–CH₃, with zero-point terms added, r²SCAN+rVV10 was off by 0.27 eV on average (31% of their mean size), and too low in 2. On the same structures the error was 0.26 eV (30%) in HSE06-D3(BJ), 0.28 eV (33%) in rev-vdW-DF2, 0.48 eV (56%) in RPBE. Of 5 differences over 0.3 eV between those cases, r²SCAN+rVV10 had the right sign in 3, and was off by 0.45 eV (55%) on average. One reference was measured in supercritical CO₂, and one is our slope through two measured rates. No barrier of a metal precursor, or on a nitride, was checked. As a rough test of energies, one molecule's ligand exchanges in r²SCAN+rVV10 released this share of a whole cycle's measured heat, which includes the film's condensation: 72% for Al₂O₃. RPBE has no dispersion term, so can put a state that dispersion binds, as it does a large adsorbed molecule, far too high. The methods' agreement is therefore also counted without it. A value “on a cluster” is a hybrid's on the slab, corrected to the named method on a cluster that is cut from it, and so isn't independent of that hybrid's."], "members": [{"member": "none", "r²SCAN+rVV10": 0.54, "CCSD(T) on a cluster": 0.56, "HSE06-D3(BJ)": 0.54, "rev-vdW-DF2": 0.54, "RPBE": 0.47, "ωB97M-V": 0.53}, {"member": "one H₂O from the gas, which passes the proton on", "r²SCAN+rVV10": 0.57, "CCSD(T) on a cluster": 0.78, "HSE06-D3(BJ)": 0.7, "rev-vdW-DF2": 0.64, "RPBE": 0.81, "ωB97M-V": 0.67}], "agreement": {"margin": 0.03, "all methods but CCSD(T) on a cluster and RPBE": {"on_each_member's_sign": {"agree": 2, "disagree": 0}, "on_each_pair's_order": {"agree": 0, "disagree": 0, "too_close_to_tell": 1}}, "all methods": {"on_each_member's_sign": {"agree": 2, "disagree": 0}, "on_each_pair's_order": {"agree": 0, "disagree": 0, "too_close_to_tell": 1}}, "HSE06-D3(BJ) against r²SCAN+rVV10": {"on_each_member's_sign": {"agree": 2, "disagree": 0}, "on_each_pair's_order": {"agree": 0, "disagree": 0, "too_close_to_tell": 1}, "mean_difference": 0.065, "mean_absolute_difference_as_percent_of_the_mean_size": 11.7, "mean_absolute_difference_in_changes_between_members_as_percent_of_their_mean_size": null}, "rev-vdW-DF2 against r²SCAN+rVV10": {"on_each_member's_sign": {"agree": 2, "disagree": 0}, "on_each_pair's_order": {"agree": 0, "disagree": 0, "too_close_to_tell": 1}, "mean_difference": 0.035, "mean_absolute_difference_as_percent_of_the_mean_size": 6.3, "mean_absolute_difference_in_changes_between_members_as_percent_of_their_mean_size": null}, "ωB97M-V against r²SCAN+rVV10": {"on_each_member's_sign": {"agree": 2, "disagree": 0}, "on_each_pair's_order": {"agree": 0, "disagree": 0, "too_close_to_tell": 1}, "mean_difference": 0.045, "mean_absolute_difference_as_percent_of_the_mean_size": 9.9, "mean_absolute_difference_in_changes_between_members_as_percent_of_their_mean_size": null}, "CCSD(T) on a cluster against r²SCAN+rVV10": {"on_each_member's_sign": {"agree": 2, "disagree": 0}, "on_each_pair's_order": {"agree": 0, "disagree": 0, "too_close_to_tell": 1}, "mean_difference": 0.115, "mean_absolute_difference_as_percent_of_the_mean_size": 20.7, "mean_absolute_difference_in_changes_between_members_as_percent_of_their_mean_size": null}, "RPBE against r²SCAN+rVV10": {"on_each_member's_sign": {"agree": 2, "disagree": 0}, "on_each_pair's_order": {"agree": 0, "disagree": 0, "too_close_to_tell": 1}, "mean_difference": 0.085, "mean_absolute_difference_as_percent_of_the_mean_size": 27.9, "mean_absolute_difference_in_changes_between_members_as_percent_of_their_mean_size": null}}}, {"quantity": "the largest rise on the whole way from the reactants to the products, any desorption included, in eV", "methods_and_checks": ["Plane-wave PAW DFT on slabs in the DFT code, with no zero-point terms. A learned potential proposed the structures, r²SCAN+rVV10 converged them, and any other method is a single point on those. This sort of step missed our check against measurements. Against 4 measured apparent activation energies, of silanes with silica's OH and of water with Al–CH₃, with zero-point terms added, r²SCAN+rVV10 was off by 0.27 eV on average (31% of their mean size), and too low in 2. On the same structures the error was 0.26 eV (30%) in HSE06-D3(BJ), 0.28 eV (33%) in rev-vdW-DF2, 0.48 eV (56%) in RPBE. Of 5 differences over 0.3 eV between those cases, r²SCAN+rVV10 had the right sign in 3, and was off by 0.45 eV (55%) on average. One reference was measured in supercritical CO₂, and one is our slope through two measured rates. No barrier of a metal precursor, or on a nitride, was checked. As a rough test of energies, one molecule's ligand exchanges in r²SCAN+rVV10 released this share of a whole cycle's measured heat, which includes the film's condensation: 72% for Al₂O₃. RPBE has no dispersion term, so can put a state that dispersion binds, as it does a large adsorbed molecule, far too high. The methods' agreement is therefore also counted without it. A value “on a cluster” is a hybrid's on the slab, corrected to the named method on a cluster that is cut from it, and so isn't independent of that hybrid's."], "members": [{"member": "none", "r²SCAN+rVV10": 0.54, "CCSD(T) on a cluster": 0.56, "HSE06-D3(BJ)": 0.54, "rev-vdW-DF2": 0.54, "RPBE": 0.47, "ωB97M-V": 0.53}, {"member": "one H₂O from the gas, which passes the proton on", "r²SCAN+rVV10": 1.25, "CCSD(T) on a cluster": 1.12, "HSE06-D3(BJ)": 1.29, "rev-vdW-DF2": 1.19, "RPBE": 0.81, "ωB97M-V": 1.16}], "agreement": {"margin": 0.03, "all methods but CCSD(T) on a cluster and RPBE": {"on_each_member's_sign": {"agree": 2, "disagree": 0}, "on_each_pair's_order": {"agree": 1, "disagree": 0}}, "all methods": {"on_each_member's_sign": {"agree": 2, "disagree": 0}, "on_each_pair's_order": {"agree": 1, "disagree": 0}}, "HSE06-D3(BJ) against r²SCAN+rVV10": {"on_each_member's_sign": {"agree": 2, "disagree": 0}, "on_each_pair's_order": {"agree": 1, "disagree": 0}, "mean_difference": 0.02, "mean_absolute_difference_as_percent_of_the_mean_size": 2.2, "mean_absolute_difference_in_changes_between_members_as_percent_of_their_mean_size": 5.6}, "rev-vdW-DF2 against r²SCAN+rVV10": {"on_each_member's_sign": {"agree": 2, "disagree": 0}, "on_each_pair's_order": {"agree": 1, "disagree": 0}, "mean_difference": -0.03, "mean_absolute_difference_as_percent_of_the_mean_size": 3.4, "mean_absolute_difference_in_changes_between_members_as_percent_of_their_mean_size": 8.5}, "ωB97M-V against r²SCAN+rVV10": {"on_each_member's_sign": {"agree": 2, "disagree": 0}, "on_each_pair's_order": {"agree": 1, "disagree": 0}, "mean_difference": -0.05, "mean_absolute_difference_as_percent_of_the_mean_size": 5.6, "mean_absolute_difference_in_changes_between_members_as_percent_of_their_mean_size": 11.3}, "CCSD(T) on a cluster against r²SCAN+rVV10": {"on_each_member's_sign": {"agree": 2, "disagree": 0}, "on_each_pair's_order": {"agree": 1, "disagree": 0}, "mean_difference": -0.055, "mean_absolute_difference_as_percent_of_the_mean_size": 8.4, "mean_absolute_difference_in_changes_between_members_as_percent_of_their_mean_size": 21.1}, "RPBE against r²SCAN+rVV10": {"on_each_member's_sign": {"agree": 2, "disagree": 0}, "on_each_pair's_order": {"agree": 1, "disagree": 0}, "mean_difference": -0.255, "mean_absolute_difference_as_percent_of_the_mean_size": 28.5, "mean_absolute_difference_in_changes_between_members_as_percent_of_their_mean_size": 52.1}}}, {"quantity": "the saddle's energy from the gas, in eV", "methods_and_checks": ["Plane-wave PAW DFT on slabs in the DFT code, with no zero-point terms. A learned potential proposed the structures, r²SCAN+rVV10 converged them, and any other method is a single point on those. This sort of step missed our check against measurements. Against 4 measured apparent activation energies, of silanes with silica's OH and of water with Al–CH₃, with zero-point terms added, r²SCAN+rVV10 was off by 0.27 eV on average (31% of their mean size), and too low in 2. On the same structures the error was 0.26 eV (30%) in HSE06-D3(BJ), 0.28 eV (33%) in rev-vdW-DF2, 0.48 eV (56%) in RPBE. Of 5 differences over 0.3 eV between those cases, r²SCAN+rVV10 had the right sign in 3, and was off by 0.45 eV (55%) on average. One reference was measured in supercritical CO₂, and one is our slope through two measured rates. No barrier of a metal precursor, or on a nitride, was checked. As a rough test of energies, one molecule's ligand exchanges in r²SCAN+rVV10 released this share of a whole cycle's measured heat, which includes the film's condensation: 72% for Al₂O₃. RPBE has no dispersion term, so can put a state that dispersion binds, as it does a large adsorbed molecule, far too high. The methods' agreement is therefore also counted without it. A value “on a cluster” is a hybrid's on the slab, corrected to the named method on a cluster that is cut from it, and so isn't independent of that hybrid's."], "members": [{"member": "none", "r²SCAN+rVV10": -0.12, "CCSD(T) on a cluster": -0.03, "HSE06-D3(BJ)": -0.05, "rev-vdW-DF2": -0.04, "RPBE": 0.28, "ωB97M-V": -0.08}, {"member": "one H₂O from the gas, which passes the proton on", "r²SCAN+rVV10": -0.63, "CCSD(T) on a cluster": -0.31, "HSE06-D3(BJ)": -0.45, "rev-vdW-DF2": -0.48, "RPBE": 0.27, "ωB97M-V": -0.44}], "agreement": {"margin": 0.03, "all methods but CCSD(T) on a cluster and RPBE": {"on_each_member's_sign": {"agree": 2, "disagree": 0}, "on_each_pair's_order": {"agree": 1, "disagree": 0}}, "all methods": {"on_each_member's_sign": {"agree": 0, "disagree": 2}, "on_each_pair's_order": {"agree": 0, "disagree": 0, "too_close_to_tell": 1}}, "HSE06-D3(BJ) against r²SCAN+rVV10": {"on_each_member's_sign": {"agree": 2, "disagree": 0}, "on_each_pair's_order": {"agree": 1, "disagree": 0}, "mean_difference": 0.125, "mean_absolute_difference_as_percent_of_the_mean_size": 33.3, "mean_absolute_difference_in_changes_between_members_as_percent_of_their_mean_size": 21.6}, "rev-vdW-DF2 against r²SCAN+rVV10": {"on_each_member's_sign": {"agree": 2, "disagree": 0}, "on_each_pair's_order": {"agree": 1, "disagree": 0}, "mean_difference": 0.115, "mean_absolute_difference_as_percent_of_the_mean_size": 30.7, "mean_absolute_difference_in_changes_between_members_as_percent_of_their_mean_size": 13.7}, "ωB97M-V against r²SCAN+rVV10": {"on_each_member's_sign": {"agree": 2, "disagree": 0}, "on_each_pair's_order": {"agree": 1, "disagree": 0}, "mean_difference": 0.115, "mean_absolute_difference_as_percent_of_the_mean_size": 30.7, "mean_absolute_difference_in_changes_between_members_as_percent_of_their_mean_size": 29.4}, "CCSD(T) on a cluster against r²SCAN+rVV10": {"on_each_member's_sign": {"agree": 1, "disagree": 0, "too_close_to_tell": 1}, "on_each_pair's_order": {"agree": 1, "disagree": 0}, "mean_difference": 0.205, "mean_absolute_difference_as_percent_of_the_mean_size": 54.7, "mean_absolute_difference_in_changes_between_members_as_percent_of_their_mean_size": 45.1}, "RPBE against r²SCAN+rVV10": {"on_each_member's_sign": {"agree": 0, "disagree": 2}, "on_each_pair's_order": {"agree": 0, "disagree": 0, "too_close_to_tell": 1}, "mean_difference": 0.65, "mean_absolute_difference_as_percent_of_the_mean_size": 173.3, "mean_absolute_difference_in_changes_between_members_as_percent_of_their_mean_size": 98.0}}}, {"quantity": "the adsorption energy, in eV", "methods_and_checks": ["Plane-wave PAW DFT on slabs in the DFT code, with no zero-point terms. A learned potential proposed the structures, r²SCAN+rVV10 converged them, and any other method is a single point on those. This sort of step missed our check against measurements. Against 4 measured apparent activation energies, of silanes with silica's OH and of water with Al–CH₃, with zero-point terms added, r²SCAN+rVV10 was off by 0.27 eV on average (31% of their mean size), and too low in 2. On the same structures the error was 0.26 eV (30%) in HSE06-D3(BJ), 0.28 eV (33%) in rev-vdW-DF2, 0.48 eV (56%) in RPBE. Of 5 differences over 0.3 eV between those cases, r²SCAN+rVV10 had the right sign in 3, and was off by 0.45 eV (55%) on average. One reference was measured in supercritical CO₂, and one is our slope through two measured rates. No barrier of a metal precursor, or on a nitride, was checked. As a rough test of energies, one molecule's ligand exchanges in r²SCAN+rVV10 released this share of a whole cycle's measured heat, which includes the film's condensation: 72% for Al₂O₃. RPBE has no dispersion term, so can put a state that dispersion binds, as it does a large adsorbed molecule, far too high. The methods' agreement is therefore also counted without it. A value “on a cluster” is a hybrid's on the slab, corrected to the named method on a cluster that is cut from it, and so isn't independent of that hybrid's."], "members": [{"member": "none", "r²SCAN+rVV10": -0.66, "CCSD(T) on a cluster": -0.59, "HSE06-D3(BJ)": -0.59, "rev-vdW-DF2": -0.58, "RPBE": -0.19, "ωB97M-V": -0.61}, {"member": "one H₂O from the gas, which passes the proton on", "r²SCAN+rVV10": -1.2, "CCSD(T) on a cluster": -1.09, "HSE06-D3(BJ)": -1.15, "rev-vdW-DF2": -1.12, "RPBE": -0.54, "ωB97M-V": -1.1}], "agreement": {"margin": 0.03, "all methods but CCSD(T) on a cluster and RPBE": {"on_each_member's_sign": {"agree": 2, "disagree": 0}, "on_each_pair's_order": {"agree": 1, "disagree": 0}}, "all methods": {"on_each_member's_sign": {"agree": 2, "disagree": 0}, "on_each_pair's_order": {"agree": 1, "disagree": 0}}, "HSE06-D3(BJ) against r²SCAN+rVV10": {"on_each_member's_sign": {"agree": 2, "disagree": 0}, "on_each_pair's_order": {"agree": 1, "disagree": 0}, "mean_difference": 0.06, "mean_absolute_difference_as_percent_of_the_mean_size": 6.5, "mean_absolute_difference_in_changes_between_members_as_percent_of_their_mean_size": 3.7}, "rev-vdW-DF2 against r²SCAN+rVV10": {"on_each_member's_sign": {"agree": 2, "disagree": 0}, "on_each_pair's_order": {"agree": 1, "disagree": 0}, "mean_difference": 0.08, "mean_absolute_difference_as_percent_of_the_mean_size": 8.6, "mean_absolute_difference_in_changes_between_members_as_percent_of_their_mean_size": 0.0}, "ωB97M-V against r²SCAN+rVV10": {"on_each_member's_sign": {"agree": 2, "disagree": 0}, "on_each_pair's_order": {"agree": 1, "disagree": 0}, "mean_difference": 0.075, "mean_absolute_difference_as_percent_of_the_mean_size": 8.1, "mean_absolute_difference_in_changes_between_members_as_percent_of_their_mean_size": 9.3}, "CCSD(T) on a cluster against r²SCAN+rVV10": {"on_each_member's_sign": {"agree": 2, "disagree": 0}, "on_each_pair's_order": {"agree": 1, "disagree": 0}, "mean_difference": 0.09, "mean_absolute_difference_as_percent_of_the_mean_size": 9.7, "mean_absolute_difference_in_changes_between_members_as_percent_of_their_mean_size": 7.4}, "RPBE against r²SCAN+rVV10": {"on_each_member's_sign": {"agree": 2, "disagree": 0}, "on_each_pair's_order": {"agree": 1, "disagree": 0}, "mean_difference": 0.565, "mean_absolute_difference_as_percent_of_the_mean_size": 60.8, "mean_absolute_difference_in_changes_between_members_as_percent_of_their_mean_size": 35.2}}}, {"quantity": "the reaction energy, in eV", "methods_and_checks": ["Plane-wave PAW DFT on slabs in the DFT code, with no zero-point terms. A learned potential proposed the structures, r²SCAN+rVV10 converged them, and any other method is a single point on those. This sort of step missed our check against measurements. Against 4 measured apparent activation energies, of silanes with silica's OH and of water with Al–CH₃, with zero-point terms added, r²SCAN+rVV10 was off by 0.27 eV on average (31% of their mean size), and too low in 2. On the same structures the error was 0.26 eV (30%) in HSE06-D3(BJ), 0.28 eV (33%) in rev-vdW-DF2, 0.48 eV (56%) in RPBE. Of 5 differences over 0.3 eV between those cases, r²SCAN+rVV10 had the right sign in 3, and was off by 0.45 eV (55%) on average. One reference was measured in supercritical CO₂, and one is our slope through two measured rates. No barrier of a metal precursor, or on a nitride, was checked. As a rough test of energies, one molecule's ligand exchanges in r²SCAN+rVV10 released this share of a whole cycle's measured heat, which includes the film's condensation: 72% for Al₂O₃. RPBE has no dispersion term, so can put a state that dispersion binds, as it does a large adsorbed molecule, far too high. The methods' agreement is therefore also counted without it. A value “on a cluster” is a hybrid's on the slab, corrected to the named method on a cluster that is cut from it, and so isn't independent of that hybrid's."], "members": [{"member": "none", "r²SCAN+rVV10": -0.29, "CCSD(T) on a cluster": -0.27, "HSE06-D3(BJ)": -0.22, "rev-vdW-DF2": -0.28, "RPBE": -0.34, "ωB97M-V": -0.25}, {"member": "one H₂O from the gas, which passes the proton on", "r²SCAN+rVV10": -0.3, "HSE06-D3(BJ)": -0.22, "rev-vdW-DF2": -0.26, "RPBE": -0.14, "ωB97M-V": -0.27}], "agreement": {"margin": 0.03, "all methods but CCSD(T) on a cluster and RPBE": {"on_each_member's_sign": {"agree": 2, "disagree": 0}, "on_each_pair's_order": {"agree": 0, "disagree": 0, "too_close_to_tell": 1}}, "all methods": {"on_each_member's_sign": {"agree": 2, "disagree": 0}, "on_each_pair's_order": {"agree": 0, "disagree": 0, "too_close_to_tell": 1}}, "HSE06-D3(BJ) against r²SCAN+rVV10": {"on_each_member's_sign": {"agree": 2, "disagree": 0}, "on_each_pair's_order": {"agree": 0, "disagree": 0, "too_close_to_tell": 1}, "mean_difference": 0.075, "mean_absolute_difference_as_percent_of_the_mean_size": 25.4, "mean_absolute_difference_in_changes_between_members_as_percent_of_their_mean_size": null}, "rev-vdW-DF2 against r²SCAN+rVV10": {"on_each_member's_sign": {"agree": 2, "disagree": 0}, "on_each_pair's_order": {"agree": 0, "disagree": 0, "too_close_to_tell": 1}, "mean_difference": 0.025, "mean_absolute_difference_as_percent_of_the_mean_size": 8.5, "mean_absolute_difference_in_changes_between_members_as_percent_of_their_mean_size": null}, "ωB97M-V against r²SCAN+rVV10": {"on_each_member's_sign": {"agree": 2, "disagree": 0}, "on_each_pair's_order": {"agree": 0, "disagree": 0, "too_close_to_tell": 1}, "mean_difference": 0.035, "mean_absolute_difference_as_percent_of_the_mean_size": 11.9, "mean_absolute_difference_in_changes_between_members_as_percent_of_their_mean_size": null}, "RPBE against r²SCAN+rVV10": {"on_each_member's_sign": {"agree": 2, "disagree": 0}, "on_each_pair's_order": {"agree": 0, "disagree": 0, "too_close_to_tell": 1}, "mean_difference": 0.055, "mean_absolute_difference_as_percent_of_the_mean_size": 35.6, "mean_absolute_difference_in_changes_between_members_as_percent_of_their_mean_size": null}}}]}